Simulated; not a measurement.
{"property": "XPS core-level shifts at a defect", "host": "α-Al₂O₃", "formula": "Al2O3", "space_group": "R-3c", "defect": "Ga on a site of Al next to an interstitial Cu", "symbol": "Ga_Al–Cu_i(+1)", "charge": 1, "series": ["Core-level shifts of Cu in α-Al₂O₃", "Core-level shifts of Ga in α-Al₂O₃", "Core-level shifts of the host's atoms around a guest on a site of Al next to an interstitial Cu in α-Al₂O₃"], "method": "Every value is calculated by DFT, and not measured, in the plane-wave PAW program VASP 6.6.1. The cell has 190 sites, on a lattice from r²SCAN in our DFT code, with one mean-value k-point, a cutoff of 410 eV, a finer grid for the density than usual and the PAW files Al_GW, Cu, Ga_d_GW and O. The start is the lowest state of this charge in an earlier search of many sites, shapes and spins, in r²SCAN and HSE06. Its relaxation is in the meta-GGA r²SCAN, as a closed shell. That state's bonds, charges and core levels are used to choose at most three atoms, within 5.5 Å of the defect. On that structure, r²SCAN, the screened hybrid HSE06 and the GGA PBEsol give each one's binding energy as the difference of two total energies (ΔSCF), without and with a whole core hole. Its electron leaves the cell, the valence electrons relax, and the atoms and the other core electrons are held. The hole has no spin, and there is no spin–orbit coupling. Such an energy holds a constant of the PAW file, so only its shift is given, from a reference in the same supercell. Our own code aligns each cell with the perfect one by its far atoms' core levels, and takes out the potential of a charged defect's images, as Kumagai and Oba's point charges (Phys. Rev. B 89, 195205) in the crystal's calculated static permittivity. Bader charges are from critic2, with the smooth valence density summed in the whole density's basins, so they can differ from all-electron ones. The warm-ups start from neutral atoms' density, which in a charged cell draws a harmless warning from VASP's mixer (BRMIX).", "definitions": "A positive shift is to a higher binding energy. It's that between two peaks of one sample, with one Fermi level, in the limit of few defects. A defect that moves the Fermi level also moves all the peaks together, which isn't counted. A charged defect's own potential is counted, with no screening by free carriers or by a nearby defect of the other sign. The initial-state part is from the Kohn–Sham core level in the ground state, and the screening part is the rest, which is negative where the electrons screen the hole better than at the reference. The final state is the one that an SCF with a closed shell reached, and there are no satellites, widths or intensities. Few atoms lie beside a dilute defect, so a shift doesn't show that its peak could be seen. A small v is a vacancy.", "lab_check": "This method missed its lab check, whose mark was a mean miss of 25%. On 36 shifts of a host's atom with one or two known bonds changed, r²SCAN's mean miss was 0.63 eV, or 56% of the measured shifts' mean size (59% in HSE06 and 52% in PBEsol). Of the 34 that were measured at 0.3 eV or more, it gave 33 the right sign and 1 almost no shift, but it gave the smaller shift of Si–H in silicon the wrong sign. All are lines of O, C, Si, Ge or As, so no metal's line was checked, and none was measured at a lone defect in a bulk crystal. They are of the same bond at a surface, at an interface or in a film, where its strain, screening and charge differ. Our shift was too large in 13 of the 14 where our defect was charged (mostly O–H), and too small in 15 of the 22 where it was neutral. On 6 shifts between two forms of a guest, mostly in heavily doped or implanted samples, r²SCAN's mean miss was 2.55 eV (89%), with every sign right. Most of that miss is from two shifts in SiO₂ between forms of opposite charge, which it made about 2.5 times too large.", "known_error": "In our tests in r²SCAN, a cell about twice as large moved 35 shifts at 16 charged defects by a mean 0.02 eV (1.5% of their mean size) and at most 0.08, and 12 shifts at 6 neutral ones by a mean 0.04 eV (6%) and at most 0.15, at a deep defect in silicon. A cutoff of 600 eV with harder PAW files for the light elements moved 20 shifts by a mean 0.01 eV (0.7%). Like atoms' core levels in the perfect cells differ by up to 0.04 eV, and mostly by under 0.01, so a shift of under 0.1 eV means little. Searching 61 defects again, with three times the random moves, found a lower state at 7 of their 183 stable charges (4%).", "lines": [{"line": "Cu 2p", "atom": "Cu1", "which": "the defect's own Cu", "neighbours_in_r²SCAN": "6 O at 2.05 to 2.07 Å and 2 Al at 2.18 to 2.20 Å", "Bader_charge_in_r²SCAN_e": 0.54, "against": "the line of Cu_Al(-2) in the same crystal", "shift_eV": {"r²SCAN": 2.72, "HSE06": 2.77, "PBEsol": 2.65}, "agreement_between_methods": "The three methods agree on the sign. They span 0.12 eV, or 4% of their mean size.", "parts_in_r²SCAN_eV": {"initial_state": 2.58, "screening": 0.14}, "alignment_and_images_included_in_r²SCAN_eV": 1.11, "reference_sites_in_r²SCAN": [{"neighbours": "3 O at 1.93 Å", "Bader_charge_e": 0.68}]}, {"line": "Ga 2p", "atom": "Ga2", "which": "the defect's own Ga", "neighbours_in_r²SCAN": "6 O at 1.87 to 2.12 Å", "Bader_charge_in_r²SCAN_e": 1.97, "against": "the line of Ga_Al(0) in the same crystal", "shift_eV": {"r²SCAN": 0.59, "HSE06": 0.59, "PBEsol": 0.57}, "agreement_between_methods": "The three methods agree on the sign. They span 0.02 eV, or 3% of their mean size.", "parts_in_r²SCAN_eV": {"initial_state": 0.63, "screening": -0.04}, "alignment_and_images_included_in_r²SCAN_eV": 0.41, "reference_sites_in_r²SCAN": [{"neighbours": "6 O at 1.90 to 2.05 Å", "Bader_charge_e": 1.98}]}, {"line": "O 1s", "atom": "O3", "which": "the O whose bonds the defect changes most, or one of several such, which is on or near a site of its own, 1.9 Å from the nearest part of the defect", "neighbours_in_r²SCAN": "3 Al at 1.85 to 1.98 Å and 1 Ga at 1.87 Å", "Bader_charge_in_r²SCAN_e": -1.56, "against": "the line of O in the perfect crystal", "shift_eV": {"r²SCAN": 0.48, "HSE06": 0.51, "PBEsol": 0.49}, "agreement_between_methods": "The three methods agree on the sign. They span 0.03 eV, or 6% of their mean size.", "parts_in_r²SCAN_eV": {"initial_state": 0.67, "screening": -0.19}, "alignment_and_images_included_in_r²SCAN_eV": 0.41, "reference_sites_in_r²SCAN": [{"neighbours": "4 Al at 1.86 to 1.97 Å", "Bader_charge_e": -1.68}]}], "structure_in_r²SCAN": {"shape": "One Cu lies between the sites, with 6 O at 2.05 to 2.07 Å and 2 Al at 2.18 to 2.20 Å. One Ga lies on a 6-fold site of Al, with 6 O at 1.87 to 2.12 Å. Those two atoms are 4.74 Å apart.", "largest_force_eV_per_Å": 0.03, "nearest_and_most_shifted_atoms": {"columns": "atom, x, y and z (Å from the defect's middle), Bader charge (e), and initial-state shift (eV; Al 2p, Cu 2p, Ga 2p and O 1s) from its own site in the perfect crystal, or for one of the defect's own atoms from its reference", "rows": ["Cu1 0.000 0.000 2.371 +0.54 +2.58", "Ga2 0.000 0.000 -2.371 +1.97 +0.63", "O3 -0.769 -1.559 -3.050 -1.56 +0.67", "O4 -0.964 1.446 -3.050 -1.56 +0.66", "O5 1.735 0.113 -3.050 -1.56 +0.66", "O6 -0.786 1.529 1.252 -1.64 +0.74", "O7 -0.930 -1.446 1.251 -1.64 +0.74", "O8 1.718 -0.083 1.251 -1.64 +0.74", "O9 0.920 1.433 3.552 -1.64 +0.74", "O10 -1.701 0.079 3.552 -1.64 +0.74", "O11 0.782 -1.514 3.552 -1.64 +0.74", "O12 -1.499 -0.007 -0.876 -1.62 +0.55", "O13 0.756 -1.296 -0.876 -1.62 +0.55", "O14 0.745 1.302 -0.875 -1.62 +0.55", "Al15 0.001 0.000 0.188 +2.50 +0.60", "Al16 0.001 0.000 4.572 +2.50 +0.58"]}, "references": {"Cu_Al(-2)": "One Cu lies 0.54 Å from a 6-fold site of Al, with 3 O at 1.93 Å.", "Ga_Al(0)": "One Ga lies on a 6-fold site of Al, with 6 O at 1.90 to 2.05 Å."}, "primitive_cell_Å": ["-4.7596 0.0000 0.0000", "2.3798 -4.1219 0.0000", "-2.3798 1.3740 4.3321"], "supercell_matrix": [[-2, -3, -1], [0, 2, -1], [3, 0, -1]], "nearest_image_Å": 12.7}, "run_times": ["r²SCAN relaxation in VASP, with core levels and a triplet's single point, 3 runs (190 to 191 atoms): 518 to 979 s each on 16 vCPUs (AMD EPYC, Intel Xeon).", "r²SCAN relaxation of the perfect cell in VASP, with core levels (190 atoms): 185 s on 16 vCPUs (Intel Xeon).", "r²SCAN single point in VASP, and its Bader charges in critic2, 4 runs (190 to 191 atoms): 337 to 488 s each on 16 vCPUs (AMD EPYC).", "r²SCAN single points without a core hole and with each, in VASP, from a semilocal warm-up, 4 runs (190 to 191 atoms): 357 to 948 s each on 16 vCPUs (AMD EPYC, Intel Xeon).", "HSE06 single point without a core hole, in VASP, from a semilocal warm-up, 4 runs (190 to 191 atoms): 898 to 1,118 s each on 16 vCPUs (AMD EPYC, Intel Xeon).", "HSE06 single point with a core hole, in VASP, from a semilocal warm-up, 6 runs (190 to 191 atoms): 961 to 1,747 s each on 16 vCPUs (AMD EPYC, Intel Xeon).", "PBEsol single points without a core hole and with each, in VASP, from a semilocal warm-up, 4 runs (190 to 191 atoms): 241 to 528 s each on 16 vCPUs (AMD EPYC, Intel Xeon).", "PBEsol single point without a core hole, in VASP, from a semilocal warm-up (190 atoms): 137 s on 16 vCPUs (AMD EPYC)."]}